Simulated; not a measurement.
{"formula": "C20H20CoN2O8", "space_group": "P-1", "property": "relaxed structure and formation energy", "method": {"name": "r²SCAN+rVV10", "program": "dft", "known_error": "On molecular and organic crystals with hydrogen in our tests, none with a Hubbard U, it put 14 formation energies 0.1 eV per atom below their measured enthalpies, and made volumes 5% too small, on average. Its competing phases and elements may have used one too. Put on one zero, their energies agreed within 0.13 meV per atom in nine of ten, but about one magnetic run in fifty ended in another state."}, "notes": ["The hull is built from a list of measured and predicted phases of these elements, in the same method. Most of those were relaxed by a learned potential and then loosely by DFT, which in a few left the potential's cell as it was.", "In our tests the cohesive energies of 22 transition metals missed by 0.4 eV per atom on average, and a compound carries its elements' errors in proportion.", "The formation energy leaves out zero-point energy, which matters with so much hydrogen.", "An organic compound can lie far above the hull and still keep, since its bonds change only over high barriers.", "The groups are judged by their atoms' distances, and leave out bonds to metals.", "A label such as H1 counts that element's sites, in the structure's order.", "The formation energy is relative to N₂ molecules, H₂ molecules, ferromagnetic fcc Co (lower in r²SCAN+rVV10 than its usual form), graphite and O₂ molecules.", "Our list of phases has no other structure of this formula, so none was compared.", "Its gap is called direct or indirect in the zone of the magnetic cell, which is twice as large as the crystal's primitive cell and folds its bands.", "Without a U, the gap in r²SCAN+rVV10 of a compound with moments on an open d shell can be several times too narrow.", "r²SCAN+rVV10 can choose the wrong magnetic order, or give one to a crystal that really has none."], "structure": {"cell": {"a": 5.604, "b": 7.963, "c": 10.545, "alpha": 105.79, "beta": 96.35, "gamma": 98.38}, "sites": [["N", "2i", 0.0036, 0.1942, 0.1842], ["H", "2i", 0.1299, 0.7733, 0.3893], ["H", "2i", 0.1309, 0.9891, 0.6071], ["H", "2i", 0.2375, 0.5589, 0.2482], ["H", "2i", 0.2563, 0.2398, 0.945], ["H", "2i", 0.3188, 0.7344, 0.8786], ["H", "2i", 0.3305, 0.5173, 0.6673], ["H", "2i", 0.3267, 0.1441, 0.2674], ["H", "2i", 0.3406, 0.3512, 0.4884], ["H", "2i", 0.3846, 0.5436, 0.1064], ["H", "2i", 0.4511, 0.111, 0.9289], ["Co", "1a", 0, 0, 0], ["C", "2i", 0.0019, 0.4372, 0.4343], ["C", "2i", 0.1274, 0.7184, 0.1249], ["C", "2i", 0.1752, 0.7115, 0.795], ["C", "2i", 0.1818, 0.5903, 0.6739], ["C", "2i", 0.184, 0.2218, 0.2866], ["C", "2i", 0.1898, 0.3397, 0.4111], ["C", "2i", 0.2935, 0.8706, 0.4371], ["C", "2i", 0.2925, 0.9925, 0.5595], ["C", "2i", 0.3204, 0.6351, 0.1873], ["C", "2i", 0.5035, 0.8773, 0.3773], ["O", "2i", 0.0886, 0.36, 0.8964], ["O", "2i", 0.2055, 0.8607, 0.0975], ["O", "2i", 0.3257, 0.1493, 0.9815], ["O", "2i", 0.4698, 0.2399, 0.7394]], "relaxed_in": "r²SCAN+rVV10", "before_relaxation": {"source": "a measured one from the Crystallography Open Database", "space_group": "P-1", "cell": {"a": 5.76, "b": 8.177, "c": 10.639, "alpha": 106.1, "beta": 96.91, "gamma": 97.4}, "sites": [["N", "2i", 0.0041, 0.1961, 0.1866], ["H", "2i", 0.148, 0.781, 0.388], ["H", "2i", 0.173, 0.987, 0.61], ["H", "2i", 0.2449, 0.5856, 0.2458], ["H", "2i", 0.256, 0.213, 0.957], ["H", "2i", 0.2855, 0.7232, 0.8648], ["H", "2i", 0.2991, 0.5251, 0.6661], ["H", "2i", 0.301, 0.1597, 0.2782], ["H", "2i", 0.3054, 0.3526, 0.4809], ["H", "2i", 0.3599, 0.5545, 0.1168], ["H", "2i", 0.424, 0.112, 0.934], ["Co", "1a", 0, 0, 0], ["C", "2i", 0.0019, 0.437, 0.4339], ["C", "2i", 0.1284, 0.7278, 0.1262], ["C", "2i", 0.1655, 0.7085, 0.7938], ["C", "2i", 0.1754, 0.5881, 0.674], ["C", "2i", 0.1777, 0.2226, 0.2897], ["C", "2i", 0.1815, 0.3394, 0.4123], ["C", "2i", 0.3004, 0.8753, 0.4394], ["C", "2i", 0.3033, 0.9943, 0.561], ["C", "2i", 0.3146, 0.6424, 0.1871], ["C", "2i", 0.4983, 0.8783, 0.3782], ["O", "2i", 0.0798, 0.348, 0.8954], ["O", "2i", 0.2021, 0.866, 0.0994], ["O", "2i", 0.3257, 0.1436, 0.9824], ["O", "2i", 0.4771, 0.238, 0.74]]}}, "values": {"formation_energy_eV_per_atom": -0.357, "energy_above_hull_meV_per_atom": 193, "cohesive_energy_eV_per_atom": 5.03, "band_gap_eV": 1.32, "gap_is_direct": true, "least_direct_gap_eV": 1.32, "density_g_per_cm3": 1.78, "volume_Å3_per_atom": 8.67, "magnetic_order": "antiferromagnetic", "kind_of_order_is_decided_in_this_method": true, "net_moment_μB_per_formula_unit": 0.0, "covalent_groups_of_non_metals_per_formula_unit": {"C10H8N2": 1, "C10H8O6": 1, "H2O": 2}, "dimensions_of_bonding": 2, "is_polar": false, "nearest_neighbours_Å": {"H–O": 0.98, "H–C": 1.08, "C–O": 1.24, "N–C": 1.34, "C–C": 1.38, "Co–O": 2.08}, "neighbours": {"N": "2 C at 1.34 Å (117° apart) and 1 Co at 2.12 Å", "H1, H2, H3, H5, H6, H7, H8 and H9": "1 C at 1.08 to 1.09 Å", "H4": "1 O at 1.01 Å, facing 1 O at 1.58 Å (O–H···O 166°)", "H10": "1 O at 0.98 Å, facing 1 O at 1.96 Å (O–H···O 150°)", "Co": "4 O (2 at 2.08 and 2 at 2.09 Å) and 2 N at 2.12 Å [CoO₄N₂ octahedron]", "C1": "3 C (2 at 1.40 and 1 at 1.48 Å)", "C2": "2 O at 1.24 and 1.27 Å (126° apart) and 1 C at 1.53 Å", "C3 and C5": "1 H at 1.08 Å, 1 N at 1.34 Å and 1 C at 1.38 Å (N–C–C 123°)", "C4, C6, C7 and C8": "1 H at 1.08 Å and 2 C at 1.38 to 1.40 Å (C–C–C 120 to 121°)", "C9": "2 H at 1.09 Å (108° apart), 1 O at 1.42 Å and 1 C at 1.53 Å (O–C–C 113°)", "C10": "1 O at 1.37 Å and 2 C at 1.39 and 1.40 Å", "O1": "1 C at 1.24 Å", "O2": "1 C at 1.27 Å and 1 Co at 2.08 Å (C–O–Co 127°)", "O3": "2 H at 0.98 and 1.01 Å (107° apart) and 1 Co at 2.09 Å", "O4": "2 C at 1.37 and 1.42 Å (117° apart)"}, "lowest_mixture_of_other_formulas": [{"formula": "C", "share_of_atoms": 0.382}, {"formula": "H2O", "space_group": "R-3", "share_of_atoms": 0.294, "formation_energy_eV_per_atom": -1.067, "structure_is_from": "the Materials Project"}, {"formula": "(NH4)2CO3·H2O", "space_group": "Pnma", "share_of_atoms": 0.167, "formation_energy_eV_per_atom": -0.855, "structure_is_from": "OQMD"}, {"formula": "NH3·H2O", "space_group": "Pbca", "share_of_atoms": 0.137, "formation_energy_eV_per_atom": -0.675}, {"formula": "Co", "share_of_atoms": 0.02}], "energy_above_that_mixture_meV_per_atom": 193}, "measured": ["Measured at an unlisted temperature: a = 5.760 Å, b = 8.177 Å, c = 10.639 Å, α = 106.10°, β = 96.91° and γ = 97.40° (Acta Crystallographica C, 2005; COD 2014603). The relaxed volume is 6.1% smaller. In the measured cell, the relaxed fractional coordinates put every atom but H within 0.11 Å of its measured place, and every H within 0.29 Å. A measured place of H is often rough, above all where it was found with X-rays, which hardly see H and put it too near the atom that it is bonded to."], "notes_on_the_results": {"notes": ["DFT reaches this structure both by itself and after a learned potential has taken the relaxation's first steps. No distortion of lower symmetry was looked for, except any that an order of spins or orbitals brings, so the crystal may be unstable against one.", "Its volume ends 6% smaller than in the measured structure from which it began. The calculation leaves out thermal and zero-point expansion.", "The strongest bonds, judged by their lengths, form layers, and the shortest contact between those is H–O at 1.96 Å. Between atoms other than H it is O–O at 2.85 Å."]}, "run_times": {"relaxation_and_ground_state": ["The learned potential PET-OMat, first guess at the structure, which DFT may not use (51 atoms): 24 s on 4 vCPUs (Intel Xeon).", "r²SCAN+rVV10 single point, 17 runs: from 11 s (51 atoms, 24 k-points, light settings) to 32 s (102 atoms, 12 k-points, spin-polarised, light settings) on 16 vCPUs (AMD EPYC), summing to 5.5 min.", "r²SCAN+rVV10 relaxation, 6 runs (spin-polarised): from 47 s (51 atoms, 18 k-points, 12 steps) to 75 s (51 atoms, 24 k-points, 15 steps) on 16 vCPUs (AMD EPYC), summing to 6.1 min.", "r²SCAN+rVV10 single point with band energies, 3 runs (102 atoms, 48 k-points, spin-polarised): from 97 s (bands at 45 k-points) to 2.4 min (bands at 94 k-points) on 16 vCPUs (AMD EPYC), summing to 6.4 min.", "Together these used 4.8 vCPU-hours."]}}